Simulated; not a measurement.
{"formula": "SrMg2Rh2B", "space_group": "P4/mmm", "property": "optical response and colour of a metal", "method": {"name": "r²SCAN", "program": "dft", "known_error": "In our tests on 21 metals, its reflectance near 633 nm missed the measured one by 4 percentage points in the median, but by 19 to 28 in copper, TiN and AuAl₂, and in an earlier test by 38 in VN."}, "notes": ["The spectrum is that of independent particles, without local fields or spin–orbit coupling. The free electrons' damping isn't calculated, but taken as 0.1 eV. The transitions between bands are smeared by 0.1 eV, and their lifetimes, which would smooth peaks and dips, are left out.", "A reflectance is a flat surface's at normal incidence, and the colour is that of its mirror reflection in daylight. They and ε are means over polarisations. The film is free-standing and has that mean ε, and the sunlight is AM1.5G. The sphere is far smaller than the wavelength, and a value for a range is a mean over photon energy. The dip is the lowest clear local minimum from 390 to 750 nm, and its place is only rough.", "The lowest plasmon is taken as the first energy at which ε₁ rises through zero with an ε₂ under 2, or under 5 if that zero is sharp. The strongest peak of energy loss can lie far higher."], "structure": {"cell": {"a": 4.222, "c": 6.297}, "sites": [["Sr", "1a", 0, 0, 0], ["Mg", "2h", 0.5, 0.5, 0.255], ["Rh", "2e", 0, 0.5, 0.5], ["B", "1b", 0, 0, 0.5]], "relaxed_in": "r²SCAN", "starting_structure": "a calculated one from the Alexandria database"}, "values": {"unscreened_plasma_energy_of_free_electrons_eV": 3.86, "least_unscreened_plasma_energy_over_polarisations_eV": 3.61, "polarisation_of_plasmon_and_onset": "along c", "lowest_plasmon_eV": 1.87, "interband_onset_eV": null, "width_of_clear_window_above_plasmon_eV": 0.0, "reflectance_percent": {"450 nm": 42, "550 nm": 39, "633 nm": 39, "650 nm": 40}, "permittivity_at_633_nm": {"ε1": -0.47, "ε2": 11}, "dip_in_reflectance": {"wavelength_nm": 580, "reflectance_percent": 37}, "interband_ε2": {"0.5 eV": 16, "0.75 eV": 16, "1 eV": 21, "1.25 eV": 15, "1.5 eV": 16, "2 eV": 9.9, "3 eV": 12, "5 eV": 3.5}, "plasmonic_quality_−ε1/ε2_at_633_nm": 0.04, "colour_CIELAB": {"L*": 68, "a*": 0, "b*": -3, "C*": 3}, "sunlight_absorbed_by_an_opaque_piece_percent": 50, "daylight_through_a_10_nm_film_percent": 41, "width_of_hyperbolic_range_eV": 0.0, "absorption_of_a_small_sphere_in_water_um2_per_um3": {"400 to 700 nm": 18, "700 to 1350 nm": 10}, "mean_interband_ε2_from_800_to_2500_nm": 17}, "ground_state": {"method": "r²SCAN", "program": "dft", "energy_above_hull_meV_per_atom": 67, "magnetic_order": "none"}, "notes_on_the_results": {"notes": ["The free electrons' plasma energy is 3.86 eV (3.6 across c and 4.3 along c). The plasmon is given for light polarised along c, where the crystal conducts best. With the transitions between bands, the lowest plasmon lies at 1.87 eV, where that polarisation's ε₁ rises through zero and ε₂, with the free electrons' part, is 3.0. With such a loss a zero counts only if its width is under a fifth of its energy, and this one's width is 0.32 eV. By axis, the lowest plasmons are: none under 8 eV (a zero at 0.65 eV is too damped) across c and 1.87 eV along c.", "Up to 8 eV, the mean ε₂ of the transitions between bands has local peaks of 22 at 1.0 eV and 13 at 3.0 eV. For light polarised along c, the ε₂ of the transitions between bands is already over 1 at 0.3 eV, the lowest energy that is looked at, so no onset is given. It is over 1 at the plasmon, so no clear window, in which it would stay under 1, opens there.", "At 633 nm, by axis, ε is −1.6 + 15i across c and 1.7 + 2.6i along c. Depending on the polarisation, it reflects 51% across c and 14% along c, a contrast of 37 points.", "Between 0.5 and 5 eV, a small sphere of it in water absorbs with its most prominent peak at 4.88 eV, where its cross-section for each volume is 89 μm² per μm³ and ε is −0.96 + 3.4i for the polarisation that absorbs most. The sphere's plasmon needs ε₁ near −3.5 and a small ε₂.", "From 0.66 eV to 1.69 eV, ε₁ is negative for one polarisation and positive for another, and that is the widest of several such stretches. But to count as hyperbolic it has to be larger in size than ε₂ in both, and no such range is 0.05 eV wide. Within that stretch it comes nearest at 0.76 eV, where ε is 12 + 17i across c and −35 + 25i along c."]}, "run_times": {"this_property": ["r²SCAN single point with independent-particle optics (6 atoms, 500 k-points, 84 bands, k·p interpolation between the k-points): 45 s on 4 vCPUs (Intel Xeon)."]}}